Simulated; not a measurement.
{"formula": "Fr2RbVF6", "space_group": "R-3m", "property": "electric field gradients and quadrupole couplings", "method": {"name": "r²SCAN+U (U = 1 eV on V)", "program": "dft", "known_error": "In our tests on 74 crystals, none a known magnet or with a U, 83 quadrupole couplings lay typically 10% from the measured ones, but small ones can be far off, and in four salts with nearly degenerate d orbitals Fe's Mössbauer splittings were mostly 1.6 to 3 times too large."}, "notes": ["The gradients are for atoms at rest. Vzz is the tensor's principal value of largest size. A coupling is the size of eQVzz/h, for the isotope's tabulated quadrupole moment Q (Stone, IAEA, INDC(NDS)-0833, 2021).", "We haven't compared a gradient at Fr with measurement, so the known error doesn't cover it.", "The gradients are those of the magnetic state, whose order, uneven filling of the orbitals or slight distortion can give a site a gradient or an asymmetry that the structure's symmetry forbids. Where it makes a site's atoms differ, the largest is given. An NQR line leaves out the hyperfine field of that order, which would split it.", "The values leave out spin–orbit coupling.", "The remaining notes are on the crystal's structure and ground state.", "Nearly all the compounds of Fr from which the hull is built are copies of like elements' compounds, so a missing competing phase is likelier than usual.", "In our tests on five chlorides and bromides, the gap in r²SCAN with a U was up to 1.5 eV too narrow. We have tested no fluoride, whose gap may be several eV too narrow.", "r²SCAN+U can choose the wrong magnetic order, or give one to a crystal that really has none.", "With a U, an order of the d orbitals can distort a crystal far more than it really does."], "caution": "The crystal's structure or ground state is in some doubt; see the notes after the results.", "values": {"sites": {"Fr": {"Vzz_1e21_V_per_m2": 1.55, "asymmetry": 0.0}, "Rb": {"Vzz_1e21_V_per_m2": -0.182, "asymmetry": 0.02, "isotope": "87Rb", "quadrupole_coupling_size_MHz": 0.588, "highest_NQR_line_MHz": 0.294}, "V": {"Vzz_1e21_V_per_m2": 8.51, "asymmetry": 0.0, "isotope": "51V", "quadrupole_coupling_size_MHz": 10.7, "highest_NQR_line_MHz": 2.29}, "F": {"Vzz_1e21_V_per_m2": 5.12, "asymmetry": 0.37, "Vzz_axis": "towards a neighbouring V"}}}, "structure": {"cell": {"a": 6.57, "c": 16.194}, "sites": [["Fr", "6c", 0, 0, 0.2492], ["Rb", "3a", 0, 0, 0], ["V", "3b", 0, 0, 0.5], ["F", "18h", 0.14, 0.86, 0.5697]], "relaxed_in": "r²SCAN+U (U = 1 eV on V)", "starting_structure": "a guess, made by putting other elements into another crystal's structure, with its cell estimated from like compounds, by learned potentials and a fit to DFT's volumes"}, "ground_state": {"method": "r²SCAN+U", "program": "dft", "energy_above_hull_meV_per_atom": 0, "magnetic_order": "ferromagnetic", "kind_of_order_is_decided_in_this_method": false}, "notes_on_the_results": {"notes": ["By Löwdin's projections, F's p orbital along the axis of Vzz holds 1.85 electrons, and the two across it 1.94 each on average. These counts move charge from anions to cations, so they compare only between sites with like neighbours, and to about 0.03 electron. In our tests an imbalance of under 0.2 electron followed the gradient poorly.", "The remaining notes are on the crystal's structure and ground state.", "The crystal's structure is within 0.1 Å of space group Fm-3m.", "The crystal's relaxation began in space group R-3 with 10 atoms in the primitive cell, and ended within 0.03 Å of the higher symmetry of space group R-3m.", "The magnetic order is undecided, since the lowest states are too close to rank with confidence.", "The electrons with a U may settle in several states, and this is the lowest that a search found in this cell."]}, "run_times": {"this_property": ["r²SCAN+U single point with electric field gradients (10 atoms, 6×6×6 k-mesh, spin-polarised): 27 s on 16 vCPUs (Intel Xeon).", "r²SCAN+U single point (10 atoms, 6×6×6 k-mesh, spin-polarised): 44 s on 16 vCPUs (Intel Xeon).", "Together these used 19 vCPU-minutes."]}}